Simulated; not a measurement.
{"formula": "Mg5In4", "space_group": "I4/mmm", "property": "optical response and colour of a metal", "method": {"name": "r²SCAN", "program": "dft", "known_error": "In our tests on 21 metals, its reflectance near 633 nm missed the measured one by 4 percentage points in the median, but by 19 to 28 in copper, TiN and AuAl₂, and in an earlier test by 38 in VN."}, "notes": ["The spectrum is that of independent particles, without local fields or spin–orbit coupling. The free electrons' damping isn't calculated, but taken as 0.1 eV. The transitions between bands are smeared by 0.1 eV, and their lifetimes, which would smooth peaks and dips, are left out.", "A reflectance is a flat surface's at normal incidence, and the colour is that of its mirror reflection in daylight. They and ε are means over polarisations. The film is free-standing and has that mean ε, and the sunlight is AM1.5G. The sphere is far smaller than the wavelength, and a value for a range is a mean over photon energy.", "The lowest plasmon is taken as the first energy at which ε₁ rises through zero with an ε₂ under 2, or under 5 if that zero is sharp. The strongest peak of energy loss can lie far higher. Over 8 eV ε₁ often grazes zero, so the plasmon can be many eV wide, and another zero could have counted. Its energy hasn't been tested against measurement."], "values": {"unscreened_plasma_energy_of_free_electrons_eV": 7.51, "least_unscreened_plasma_energy_over_polarisations_eV": 7.45, "polarisation_of_plasmon_and_onset": "none, as they are those of the mean ε", "lowest_plasmon_eV": 11.36, "interband_onset_eV": null, "reflectance_percent": {"450 nm": 88, "550 nm": 87, "633 nm": 87, "650 nm": 86}, "permittivity_at_633_nm": {"ε1": -37, "ε2": 21}, "interband_ε2": {"0.5 eV": 174, "0.75 eV": 81, "1 eV": 59, "1.25 eV": 41, "1.5 eV": 30, "2 eV": 19, "3 eV": 4.5, "5 eV": 0.9}, "plasmonic_quality_−ε1/ε2_at_633_nm": 1.8, "colour_CIELAB": {"L*": 95, "a*": 0, "b*": -1, "C*": 1}, "sunlight_absorbed_by_an_opaque_piece_percent": 13, "daylight_through_a_10_nm_film_percent": 15, "width_of_hyperbolic_range_eV": 0.0, "absorption_of_a_small_sphere_in_water_um2_per_um3": {"400 to 700 nm": 4.6, "700 to 1350 nm": 1.6}, "mean_interband_ε2_from_800_to_2500_nm": 67}, "structure": {"cell": {"a": 9.682, "c": 4.431}, "sites": [["Mg", "2a", 0, 0, 0], ["Mg", "8i", 0.3322, 0, 0], ["In", "8h", 0.3328, 0.3328, 0]], "relaxed_in": "r²SCAN", "starting_structure": "a calculated one from the Alexandria database"}, "ground_state": {"method": "r²SCAN", "program": "dft", "energy_above_hull_meV_per_atom": 41, "magnetic_order": "none"}, "notes_on_the_results": {"notes": ["With the transitions between bands, the lowest plasmon lies at 11.36 eV, where the mean ε₁ rises through zero and ε₂, with the free electrons' part, is 0.08.", "The mean ε₂ of the transitions between bands is already over 1 at 0.3 eV, the lowest energy that is looked at, so no onset is given. A clear window, in which it stays under 1 just above the plasmon, is looked for only where the plasmon lies under 5 eV.", "At 633 nm, depending on the polarisation, it reflects 89% across c and 82% along c, a contrast of 6 points by the unrounded values.", "The absorption of a small sphere of it in water has no strong, clear peak between 0.5 and 5 eV, but rises to 119 μm² per μm³ by 5 eV. The sphere's plasmon needs ε₁ near −3.5 and a small ε₂."]}, "run_times": {"this_property": ["r²SCAN single point with independent-particle optics (9 atoms, 320 k-points, 80-point k-mesh for the optics, 112 bands, k·p interpolation between the k-points): 36 s on 4 vCPUs (AMD EPYC)."]}}